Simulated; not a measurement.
{"formula": "Cs3Rb2PuF9", "space_group": "P-3m1", "property": "Bader charges", "method": {"name": "r²SCAN+U (U = 1 eV on Pu), with Bader's analysis of the density", "program": "our DFT code", "known_error": "In our tests on over 100 crystals, our DFT code's and VASP's mean charges of an element differed by 0.01 e in the median, and by about 0.3 e at most, in perchlorates, where our DFT code's match a calculation with all the electrons."}, "notes": ["Sites are numbered by element in the order of the structure's list, and are given only where an element's atoms differ by 0.05 e or more.", "A Bader charge is not an oxidation state: in a salt it's usually smaller, and in an alloy it also counts how the atoms share the space.", "Our own script averages the atoms' charges, and gives any maximum of the density on a bond between two like atoms of a non-metal or metalloid to those atoms.", "The values leave out spin–orbit coupling.", "The remaining notes are on the crystal's structure and ground state.", "r²SCAN+U can choose the wrong magnetic order, or give one to a crystal that really has none."], "caution": "The crystal's structure or ground state is in some doubt; see the notes after the results.", "structure": {"cell": {"a": 7.06, "c": 8.794}, "sites": [["Cs", "1a", 0, 0, 0], ["Cs", "2d", "1/3", "2/3", 0.2278], ["Rb", "2d", "1/3", "2/3", 0.8041], ["Pu", "1b", 0, 0, 0.5], ["F", "3e", 0.5, 0, 0], ["F", "6i", 0.1377, 0.8623, 0.6536]], "relaxed_in": "r²SCAN+U (U = 1 eV on Pu)", "starting_structure": "a calculated one from the Alexandria database"}, "values": {"mean_charges_e": {"Cs": 0.91, "Rb": 0.89, "Pu": 2.72, "F": -0.81}, "charges_of_unlike_sites_e": {"F1": -0.88, "F2": -0.77}, "mean_basin_volumes_Å3": {"Cs": 39.9, "Rb": 24.8, "Pu": 16.6, "F": 19.0}}, "ground_state": {"method": "r²SCAN+U", "program": "our DFT code", "energy_above_hull_meV_per_atom": 55, "magnetic_order": "ferromagnetic", "kind_of_order_is_decided_in_this_method": false}, "notes_on_the_results": {"notes": ["The basins leave out 6% of the cell, where the density is under 0.001 electrons per bohr³.", "The remaining notes are on the crystal's structure and ground state.", "The ground state's moments on plutonium are the spins alone, without the orbital moments that spin–orbit coupling brings. The real moments on plutonium, and their order, may be quite different, or they may vanish.", "The magnetic order is undecided, since the lowest states are too close to rank with confidence. The spins lie 7.1 Å or more apart and hardly couple, so they would be paramagnetic at all but the lowest temperatures."]}, "run_times": {"this_property": ["Our DFT code, r²SCAN+U single point with Bader charges (15 atoms, 144 k-points, spin-polarised): 33 s on 16 vCPUs (Intel Xeon)."]}}